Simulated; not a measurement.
{"material": "amorphous La₉₅Sc₅ oxynitride with 19% N", "family": "amorphous high-κ oxides", "design": {"base": "La", "second": "Sc", "second_percent": 5, "third": null, "third_percent": 0, "fourth": null, "fourth_percent": 0, "nitrogen": 19}, "nominal_atomic_percent": {"La": 40.09, "N": 10.98, "O": 46.82, "Sc": 2.11}, "method": "One cell of this glass, which learned potentials quenched from the melt and DFT then relaxed. One cell's values scatter about the glass's. Springs kept the hot anions from pairing. So fast a quench leaves more disorder than a real glass has, and the composition may really crystallise or unmix. VASP then calculated the cells in r²SCAN+rVV10 at one k-point, without spin. A cell counts as relaxed if no force is over 0.15 eV/Å. A learned potential proposes how the ions follow a strain or a field, and directions in which it slides are pinned. That can leave one cell's modulus a fifth too high. The moduli are Voigt's averages, an upper bound. Neighbours are counted within 1.32 times the cation's usual distance to its three nearest anions, and their means are over the cations. The mean bond length averages each kind of bond's median. The formation energy is from the elements' crystals and molecules, whose runs had their own cutoff and k-meshes, with no correction. The electrons' responses are plain r²SCAN's. The spectrum is of independent electrons on a finer mesh, with the empty bands raised by HSE06's shift. Tauc's line is fitted where α is 30,000 to 200,000 per cm, and no gap is given where it ends well below the cells' lowest transitions. The index is at 633 nm, from ε∞ in a finite field, with that spectrum's dispersion.", "check_against_measurements": {"summary": "Against measurements on dense films and bulk glasses of oxides and oxynitrides, this method's mean error, and its root-mean-square error in a change, were: density 1% low and 5% (45 cases); Young's modulus 18% low and 21% (29 cases); index 1% high and 3% (34 cases); dielectric constant κ 3% low and 37% (76 cases); Tauc gap 13% low and 23% (31 cases, and 1 with no value). Over amorphous materials of all sorts, they were 1% high and 2% for 50 bond lengths, and 1% high and 13% for 53 coordination numbers. No formation energy or thermal conductivity was compared.", "properties": {"density": {"bar": "met", "least_change_taken_as_resolved": "12%"}, "Young's modulus": {"bar": "missed, with an error in a change of 21% (23% among films), against a bar of 11% and 64% for predicting no change", "least_change_taken_as_resolved": "26%"}, "refractive index": {"bar": "missed, with an error in a change of 4.1% among films, against a bar of 3.5% and 19% for predicting no change", "least_change_taken_as_resolved": "7%"}, "dielectric constant κ": {"bar": "missed, with an error in a change of 37% (45% among films), against a bar of 15% and 90% for predicting no change", "least_change_taken_as_resolved": "57%"}, "Tauc gap": {"bar": "missed, with an error in a change of 23%, against a bar of 9% and 39% for predicting no change", "least_change_taken_as_resolved": "26%"}, "mean bond length": {"bar": "missed, with an error in a change of 2.7% among films, against a bar of 2% and 22% for predicting no change", "least_change_taken_as_resolved": "4%"}, "mean coordination number": {"bar": "missed, with an error in a change of 13% (15% among films), against a bar of 10% and 69% for predicting no change", "least_change_taken_as_resolved": "17%"}}}, "known_limit": "In the comparison with measurements, five of nine films with much La or Zr had a calculated κ of 1.6 to 1.8 times the measured one, though two of LaLuO₃ had a third too little. So a rise in κ that comes from adding either may not be real.", "atoms_in_the_cell": {"La": 41, "N": 11, "O": 48, "Sc": 2}, "density_g_per_cm3": 5.966, "youngs_modulus_gpa": 78.485, "mean_coordination": 5.674, "mean_bond_length_angstrom": 2.441, "formation_energy_ev_per_atom": -3.154, "static_dielectric_constant": 25.614, "refractive_index": 2.237, "tauc_gap_ev": 2.945, "bulk_modulus_gpa": 73.822, "shear_modulus_gpa": 29.666, "electronic_dielectric_constant": 4.714, "hse06_gap_between_levels_at_gamma_ev": 2.819, "failures": [], "structure_from_the_learned_potential": {"cubic_cell_side_angstrom": 12.303, "positions_angstrom": {"La": [[3.611, 6.285, 0.472], [10.309, 8.711, 10.105], [4.648, 8.59, 6.569], [9.762, 10.86, 0.692], [8.589, 8.571, 6.681], [11.241, 8.11, 3.993], [4.027, 4.364, 3.531], [0.988, 2.95, 0.805], [6.771, 2.433, 9.297], [10.315, 11.584, 5.327], [0.458, 9.492, 7.294], [6.205, 10.638, 3.596], [2.748, 8.179, 9.647], [10.083, 2.121, 11.26], [6.914, 3.96, 0.954], [7.224, 7.559, 0.418], [9.982, 12.068, 8.905], [0.506, 11.792, 10.942], [3.736, 11.534, 9.041], [6.552, 6.76, 3.682], [0.688, 4.491, 4.195], [3.799, 1.151, 1.729], [2.74, 11.583, 5.343], [2.558, 7.773, 3.734], [6.838, 11.891, 7.02], [0.64, 8.274, 0.692], [4.107, 10.02, 0.225], [0.44, 11.448, 2.572], [6.092, 5.311, 6.972], [9.749, 3.001, 7.493], [11.247, 6.276, 7.046], [4.171, 2.298, 6.654], [6.762, 0.56, 12.222], [2.484, 5.536, 7.163], [3.452, 2.982, 10.344], [0.483, 5.321, 10.275], [6.75, 9.663, 10.054], [10.243, 5.465, 0.972], [10.054, 1.71, 2.548], [0.681, 2.163, 7.483], [9.279, 4.608, 4.506]], "N": [[5.266, 8.173, 11.562], [2.212, 3.547, 5.827], [8.546, 9.255, 11.665], [11.76, 10.412, 9.161], [5.411, 5.615, 1.909], [8.539, 1.995, 0.835], [10.388, 11.599, 3.025], [0.635, 6.78, 5.087], [4.921, 3.787, 8.277], [0.862, 7.115, 8.336], [2.515, 10.321, 10.756]], "O": [[10.428, 12.028, 11.247], [8.53, 2.284, 4.325], [10.972, 0.984, 6.794], [8.045, 0.697, 10.394], [6.86, 8.673, 2.565], [8.197, 1.251, 7.647], [5.612, 0.528, 5.081], [11.107, 7.351, 1.794], [5.712, 3.651, 5.205], [0.773, 9.126, 2.913], [4.271, 6.416, 4.997], [1.781, 3.857, 8.841], [8.26, 5.428, 2.525], [0.556, 11.16, 5.169], [2.773, 9.962, 7.349], [2.468, 0.685, 7.438], [8.23, 4.516, 6.679], [5.277, 0.859, 8.293], [11.774, 1.453, 9.526], [5.526, 10.185, 8.061], [11.941, 1.104, 1.105], [11.99, 10.342, 0.44], [11.243, 4.147, 5.906], [5.519, 11.664, 1.648], [5.601, 2.539, 2.54], [6.669, 7.534, 6.009], [2.482, 1.411, 11.957], [8.536, 10.199, 8.468], [7.935, 10.596, 5.362], [2.464, 2.846, 2.593], [5.644, 2.532, 11.542], [11.507, 3.96, 11.936], [1.751, 7.054, 11.334], [2.46, 4.376, 11.731], [8.249, 5.537, 11.793], [11.07, 3.962, 2.787], [2.947, 8.321, 1.412], [10.812, 6.6, 11.066], [2.661, 12.072, 3.081], [9.587, 6.848, 5.173], [4.242, 9.783, 4.556], [10.726, 9.334, 6.06], [8.789, 3.554, 9.713], [4.18, 6.944, 8.081], [9.274, 7.13, 8.641], [5.424, 11.293, 10.917], [10.96, 4.774, 8.786], [2.28, 5.77, 2.581]], "Sc": [[9.402, 5.515, 9.966], [6.561, 2.122, 4.245]]}}, "structure_relaxed_by_dft": {"cubic_cell_side_angstrom": 12.313, "positions_angstrom": {"La": [[3.612, 6.233, 0.485], [10.275, 8.777, 10.13], [4.601, 8.572, 6.55], [9.788, 10.898, 0.729], [8.589, 8.586, 6.652], [11.295, 8.173, 3.998], [4.004, 4.29, 3.564], [1.009, 2.966, 0.795], [6.771, 2.464, 9.315], [10.367, 11.605, 5.352], [0.486, 9.497, 7.394], [6.197, 10.645, 3.618], [2.795, 8.14, 9.715], [10.092, 2.162, 11.252], [6.901, 3.907, 0.999], [7.23, 7.565, 0.433], [10.007, 12.106, 8.921], [0.525, 11.831, 10.997], [3.752, 11.5, 9.061], [6.501, 6.738, 3.68], [0.677, 4.498, 4.193], [3.868, 1.123, 1.657], [2.767, 11.607, 5.321], [2.581, 7.743, 3.7], [6.859, 11.883, 7.08], [0.654, 8.303, 0.695], [4.18, 9.976, 0.246], [0.472, 11.502, 2.584], [6.08, 5.333, 6.988], [9.715, 3.059, 7.473], [11.287, 6.316, 7.011], [4.177, 2.272, 6.704], [6.856, 0.457, 12.142], [2.513, 5.508, 7.178], [3.427, 2.922, 10.321], [0.463, 5.336, 10.272], [6.731, 9.521, 9.996], [10.229, 5.501, 0.952], [10.07, 1.72, 2.55], [0.661, 2.138, 7.526], [9.302, 4.664, 4.475]], "N": [[5.258, 8.122, 11.56], [2.252, 3.57, 5.798], [8.505, 9.308, 11.7], [11.749, 10.448, 9.204], [5.371, 5.55, 1.946], [8.567, 1.96, 0.829], [10.413, 11.614, 3.063], [0.64, 6.761, 5.069], [4.895, 3.796, 8.284], [0.901, 7.138, 8.356], [2.543, 10.285, 10.796]], "O": [[10.419, 12.065, 11.281], [8.534, 2.359, 4.284], [10.954, 1.014, 6.846], [8.133, 0.789, 10.328], [6.72, 8.648, 2.547], [8.12, 1.346, 7.597], [5.618, 0.509, 5.126], [11.138, 7.362, 1.818], [5.708, 3.633, 5.252], [0.808, 9.167, 2.926], [4.23, 6.39, 5.041], [1.764, 3.85, 8.842], [8.234, 5.446, 2.499], [0.556, 11.323, 5.107], [2.77, 10.016, 7.282], [2.468, 0.715, 7.526], [8.244, 4.594, 6.639], [5.269, 0.845, 8.355], [11.846, 1.464, 9.589], [5.499, 10.145, 8.05], [11.966, 1.123, 1.107], [12.024, 10.37, 0.443], [11.246, 4.195, 5.892], [5.6, 11.653, 1.621], [5.604, 2.511, 2.606], [6.651, 7.565, 5.99], [2.453, 1.368, 11.923], [8.519, 10.273, 8.436], [7.931, 10.592, 5.366], [2.51, 2.77, 2.541], [5.644, 2.436, 11.594], [11.511, 3.999, 11.955], [1.744, 7.03, 11.369], [2.468, 4.338, 11.708], [8.249, 5.53, 11.81], [11.058, 3.973, 2.777], [2.969, 8.282, 1.411], [10.802, 6.646, 11.069], [2.727, 12.032, 3.025], [9.618, 6.908, 5.155], [4.221, 9.769, 4.545], [10.785, 9.343, 6.124], [8.778, 3.604, 9.688], [4.205, 6.942, 8.093], [9.145, 7.199, 8.71], [5.489, 11.2, 10.882], [10.944, 4.846, 8.776], [2.257, 5.719, 2.557]], "Sc": [[9.38, 5.571, 9.963], [6.575, 2.114, 4.307]]}}, "run_times": ["melt and quench on the learned potential PET-MAD-S 1.6 (with VASP's single points, to correct its pressure), 6 runs (97 to 102 atoms): 5,317 to 12,407 s each on 4 vCPUs (AMD EPYC, Intel Xeon).", "r²SCAN+rVV10 relaxation in VASP, 6 runs (97 to 102 atoms): 605 to 7,498 s each on 16 vCPUs (AMD EPYC, Intel Xeon).", "r²SCAN response to a field in VASP, 4 runs (97 to 102 atoms): 3,163 to 8,074 s each on 16 vCPUs (AMD EPYC, Intel Xeon).", "r²SCAN+rVV10 force constants in VASP, 4 runs (97 to 102 atoms): 1,412 to 2,593 s each on 16 vCPUs (AMD EPYC, Intel Xeon).", "r²SCAN+rVV10 elastic constants in VASP, 6 runs (97 to 102 atoms): 2,274 to 4,619 s each on 16 vCPUs (AMD EPYC, Intel Xeon).", "HSE06 levels in VASP, 4 runs (97 to 102 atoms): 450 to 675 s each on 16 vCPUs (AMD EPYC, Intel Xeon).", "r²SCAN optical spectrum in VASP (using only 16 of the vCPUs, for memory), 3 runs (102 atoms): 1,414 to 2,704 s each on 60 vCPUs (AMD EPYC, Intel Xeon).", "r²SCAN optical spectrum in VASP (97 atoms): 2,195 s on 16 vCPUs (AMD EPYC).", "r²SCAN optical spectrum in VASP, with no result as it ran out of memory, 3 runs: 1,262 to 2,539 s each on 16 vCPUs (AMD EPYC, Intel Xeon)."]}